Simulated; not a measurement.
{"formula": "Y4MgAl3", "space_group": "P4/mmm", "property": "orbital make-up of the electronic states", "method": {"name": "r²SCAN, with Löwdin's projections of the states", "program": "our DFT code", "known_error": "In our tests on 61 crystals, our DFT code and VASP agreed within 0.05 eV on a centre and 1 point on a share nine times in ten, but another choice of orbitals often changes a share by 10 to 60% of itself, and typically moves a centre by 0.1 eV, or by 0.3 for an early metal's d and 0.7 for a metal's p."}, "notes": ["Our DFT code projects the states on free atoms' orbitals, made orthogonal by Löwdin's method, and our own script averages over energy, so counts and shares are approximate.", "A shell's centre is the mean energy of the middle 80% of its filled states, over all its element's atoms, and its marks are the means around their 10% and 90% points. Its count includes its share of the bonds, so a formally empty shell has one too.", "Energies are from the Fermi level, and states are counted down to −17 eV. A shell may have gaps between its marks, so its centre is a mean and needn't be a level. Weight in a distant band can pull a mark far out, and the centre too.", "Densities of states are of both spins, and are converged to about 5%, except beside narrow peaks and in dips. Those at the Fermi level are averaged over about 0.1 eV, so beside a steep edge they take in its tail.", "The rest of the states lies in shells that aren't named, such as most elements' outer s, or in no orbital, as between the atoms. Most metals' empty p shells aren't projected on, so their neighbours' counts and shares take in part of that weight.", "The d shell of Y is wide enough to take in part of the neighbours' states, so its weight in the filled states and at the Fermi level can be too high."], "structure": {"cell": {"a": 5.144, "c": 7.298}, "sites": [["Y", "4i", 0, 0.5, 0.2544], ["Mg", "1a", 0, 0, 0], ["Al", "1b", 0, 0, 0.5], ["Al", "1c", 0.5, 0.5, 0], ["Al", "1d", 0.5, 0.5, 0.5]], "relaxed_in": "r²SCAN", "starting_structure": "a calculated one from the Alexandria database"}, "values": {"filled_shells": {"Y 4d": {"electrons_per_atom": 2.3, "centre_eV": -1.77, "lower_mark_eV": -4.6, "upper_mark_eV": -0.3}, "Al 3p": {"electrons_per_atom": 2.3, "centre_eV": -2.01, "lower_mark_eV": -4.4, "upper_mark_eV": -0.8}}, "states_at_the_fermi_level_per_eV_per_atom": 0.47, "mean_states_per_eV_per_atom_in_ranges_from_the_fermi_level": {"−1.5 to 0 eV": 0.62, "−0.3 to 0 eV": 0.52, "0 to 0.3 eV": 0.42, "0 to 1.5 eV": 0.82}, "shares_at_the_fermi_level_percent": {"Y 4d": 74, "Al 3p": 13, "the rest": 12}, "states_at_the_fermi_level_per_eV_per_atom_of_its_element": {"Y 4d": 0.69, "Al 3p": 0.17}}, "ground_state": {"method": "r²SCAN", "program": "our DFT code", "energy_above_hull_meV_per_atom": 17, "magnetic_order": "none"}, "notes_on_the_results": {"notes": ["Within 1.5 eV of the Fermi level the density of states, per eV and atom and averaged over about 0.1 eV, is highest (1.28) at +1.25 eV. Within 1.5 eV of the Fermi level it is lowest (0.30) at +0.35 eV."]}, "run_times": {"this_property": ["Our DFT code, r²SCAN single point with density of states (8 atoms, 245 k-points, 1,521-point k-mesh for the density of states): 9 s on 16 vCPUs (AMD EPYC)."]}}